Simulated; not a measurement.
{"formula": "Ni3Pt2", "space_group": "Fdd2", "property": "magnetocrystalline anisotropy and orbital moments", "method": {"name": "r²SCAN with spin–orbit coupling, in the projected form, by second variation, summed by tetrahedra, without the spins' canting", "program": "dft", "known_error": "On 20 ferromagnetic metals in our tests, given their measured structures and orders, it had the measured easy direction for 16 and the anisotropy constant within a factor of two for 10, but another order can reverse its sign. r²SCAN has no unique form for spins that can tilt. On 60 random magnets with small cells, in the DFT code but with smearing, older PAW data and coarser k-meshes, the spin–orbit part in its multicollinear form, which we trust less, differed from the projected form's by a median of 21%, and had the other sign for 6."}, "notes": ["The anisotropy field is 2K/M, the magnetic hardness is √(K/μ₀M²), and the bound on the energy product is for a coercivity as large as that field.", "With so heavy an element, second variation can be a third off a self-consistent result.", "The anisotropy is for 0 K, and includes the dipolar energy. We haven't tested the orbital moments against measurements.", "An element's sites are numbered as they come in the structure.", "The remaining notes are on the crystal's structure and ground state.", "r²SCAN can give a metal moments that are too large, or that the real one lacks, and can choose the wrong order."], "caution": "The crystal's structure or ground state is in some doubt; see the notes after the results.", "structure": {"cell": {"a": 8.689, "b": 12.578, "c": 4.668}, "sites": [["Ni", "8a", 0, 0, 0], ["Ni", "16b", 0.0367, 0.0977, 0.4573], ["Pt", "16b", 0.0277, 0.1984, 0.9304]], "relaxed_in": "r²SCAN", "starting_structure": "a calculated one from the Alexandria database"}, "values": {"anisotropy_constant_MJ_per_m3": 0.53, "anisotropy_energy_meV_per_magnetic_atom": 0.071, "easy_axis": "a", "hard_axis": "b", "direction_is_clear_of_the_k_point_error": true, "anisotropy_field_T": 2.3, "magnetic_hardness_parameter": 1.38, "bound_on_the_energy_product_kJ_per_m3": 70, "spin_magnetisation_T": 0.59, "orbital_moments_μB": {"spins along a": {"Ni1": 0.028, "Ni2": 0.028, "Pt": 0.104}, "spins along c": {"Ni1": -0.003, "Ni2": 0.036, "Pt": 0.114}}}, "ground_state": {"method": "r²SCAN", "program": "dft", "energy_above_hull_meV_per_atom": 98, "magnetic_order": "ferromagnetic"}, "notes_on_the_results": {"notes": ["Spin–orbit coupling is added to the collinear state by second variation. In r²SCAN the spin moments within atomic spheres are Ni1 0.92, Ni2 0.92, Pt 0.36 μB. The magnetic atoms are taken to be those of Ni1 and Ni2.", "The easiest direction is a. Spins along c cost 0.071 meV per magnetic atom more, and along b, the hardest, 0.308. The barrier between the first two is K = 0.53 MJ/m³, to within about 0.12 from the k-points and how they are summed.", "In meV per magnetic atom, the energy along c less that along a is made of +0.086 from spin–orbit coupling in second variation with smearing, −0.015 from removing the smearing and −0.001 from the dipolar fields between the atoms (without a sample's shape). Half the change in each element's spin–orbit energy is Ni −0.041, Pt +0.072. That splits what two elements cause together equally between them, and would add up to the first part if second order were exact. Here the shares add up to +0.031, which is far from it, so they are at best a rough guide to which element causes the anisotropy.", "Orbital moments are means over a site's atoms, projected on orthogonalised (Löwdin) atomic orbitals, in second variation, and positive where parallel to the atom's spin.", "The dipolar part is summed over the spin density of the run without spin–orbit coupling. It leaves out each atom's field on itself, taking an atom to be all the points that lie nearest to it.", "In its projected form, r²SCAN sees the spin density only along the direction that is being tested, so a tilt of the spins away from that direction has no exchange field. Symmetry lets the spins cant when they lie along some of these directions. The projected form leaves out the energy of that canting, which can exceed the whole anisotropy, and reverse its sign.", "The finest k-mesh has 8,748 points. The directions' energies are summed on it by tetrahedra, which have no smearing but converge more slowly with the k-mesh. The density, the spin and orbital moments and the elements' shares have a Gaussian smearing of 0.1 eV. The PAW data and the cutoff, of 627 eV, are the defaults of the DFT code.", "The remaining notes are on the crystal's structure and ground state.", "Another structure of this formula, one from Alexandria in space group P-1, lies 59 meV per atom below the crystal."]}, "run_times": {"this_property": ["r²SCAN single point (10 atoms, 324 k-points, spin-polarised): 58 s on 8 vCPUs (Intel Xeon).", "NumPy and SciPy, dipolar sum over the spin density: 4 s on 8 vCPUs (Intel Xeon).", "r²SCAN single point with force-theorem magnetic anisotropy, continued from the converged state, 2 runs (10 atoms, 324 k-points, spin-polarised): 6.8 min (2,592-point k-mesh for the non-self-consistent bands) and 13 min (8,748-point k-mesh for the non-self-consistent bands) on 8 vCPUs (Intel Xeon).", "Together these used 2.8 vCPU-hours."]}}